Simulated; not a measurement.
{"formula": "Mg3HgO4", "space_group": "Cmmm", "property": "electronic permittivity and Born charges", "method": {"name": "HSE06 perturbation theory, with the ions held, on the structure from r²SCAN", "program": "dft", "known_error": "In our tests of HSE06 on 19 crystals without moments, the electronic permittivity was typically 2% from the measured one, and at worst 35% too low."}, "notes": ["The indices and the reflectance, at normal incidence, hold well below the gap and above the vibrations, and the polarisability is by Clausius and Mossotti's relation. A single permittivity is a mean over directions, and the single index and the reflectance follow from the mean electronic permittivity. The principal indices are listed lowest first, and the birefringence is their spread.", "Tensors have x along a and y in the plane of a and b, and a Born tensor is that of the atom at its site's listed position, with a row for each direction of the field. An element's sites are numbered in the structure's order.", "The structure's stability wasn't tested in HSE06.", "The values leave out spin–orbit coupling.", "The remaining notes are on the crystal's structure and ground state.", "The gap in r²SCAN is typically 20 to 30% too narrow, by our tests."], "caution": "Some of these results are doubtful; see the notes after them.", "structure": {"cell": {"a": 6.297, "b": 8.805, "c": 3.1}, "sites": [["Mg", "2a", 0, 0, 0], ["Mg", "4f", 0.25, 0.25, 0.5], ["Hg", "2b", 0.5, 0, 0], ["O", "4h", 0.2184, 0, 0.5], ["O", "4i", 0, 0.2371, 0]], "relaxed_in": "r²SCAN", "starting_structure": "a guess, made by putting other elements into a known structure and scaling its cell"}, "values": {"electronic_permittivity": 3.93, "refractive_index": 1.98, "principal_refractive_indices": [1.972, 1.98, 1.998], "birefringence": 0.027, "reflectance_below_the_gap": 0.109, "electronic_polarisability_Å3_per_formula_unit": 10.1, "electronic_permittivity_tensor": [[3.99, 0, 0], [0, 3.92, 0], [0, 0, 3.89]], "born_charges_e": [{"site": "Mg1", "mean": 2.31, "tensor": [[2.51, 0, 0], [0, 2.32, 0], [0, 0, 2.11]]}, {"site": "Mg2", "mean": 2.11, "tensor": [[2.1, -0.31, 0], [-0.36, 2.15, 0], [0, 0, 2.09]]}, {"site": "Hg", "mean": 2.4, "tensor": [[2.23, 0, 0], [0, 2.35, 0], [0, 0, 2.61]]}, {"site": "O1", "mean": -2.3, "tensor": [[-2.42, 0, 0], [0, -2.01, 0], [0, 0, -2.47]]}, {"site": "O2", "mean": -2.17, "tensor": [[-2.05, 0, 0], [0, -2.47, 0], [0, 0, -1.98]]}]}, "ground_state": {"method": "r²SCAN", "program": "dft", "energy_above_hull_meV_per_atom": 171, "magnetic_order": "none"}, "notes_on_the_results": {"notes": ["Where the gap without exact exchange is narrow or closed, as it is here, HSE06's electronic permittivity can be far off."]}, "run_times": {"this_property": ["HSE06 single point (8 atoms, 54 k-points): 8 s on 16 vCPUs (AMD EPYC).", "HSE06 DFPT permittivity and Born charges with their ground state, 2 runs (8 atoms): 3.6 min (54 k-points) and 16 min (250 k-points) on 16 vCPUs (AMD EPYC).", "Together these used 5.2 vCPU-hours."]}}